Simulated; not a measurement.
{"what": "One O atom of 25 eV hits bare Ru(0001), along the normal, as an ion from a plasma would", "aimed_at": "point 1 of an evenly scattered sequence", "series": "Other records change one of the energy, the projectile, the angle, the aim and the surface.", "method": "Born–Oppenheimer dynamics on r²SCAN forces from plane-wave PAW DFT in VASP, at a cutoff of 400 eV, with the PAW files Ru_sv_GW and O_GW_new, the Γ point, Gaussian smearing of 0.2 eV and no dipole correction. Our script moved the atoms by velocity Verlet, with a varying time step. The slab was relaxed in r²SCAN, to forces of 0.02 eV/Å, and starts at rest, with no thermal or zero-point motion. The O arrives as a neutral atom with 25 eV far from the surface, and stands for an ion that has been neutralised on its way in. It starts 1.0 Å beyond a bond's length, without spin, which the metal would soon quench, and at the speed that gives the total energy of the spin-polarised atom far away. The atoms at the slab's back are on weak springs, with friction and a mass of at least 16 daltons, so that they take up the shock as a deep solid would. Atoms over 5.3 Å to the side of the first contact have a weaker friction, which takes up what would have spread sideways, unless the projectile has touched them or they're off their sites. Spin-polarised states are tried as atoms come loose, but only for H and for those with two or more unpaired electrons when free, and not always for fast ones, which can be taken out from 1 Å beyond a bond's length. If a trial's state is lower, and the atom or group that gains the moment is loose, that gets the difference back as motion, having been pulled back by too high a state. Otherwise the difference is lost. Whatever comes clear of the slab is taken out of the cell, and its energy is corrected for the rest of its way by calculating it and the slab apart. The run ends 60 fs after the last atom had 1 eV or was on its way out, or at a limit of time or steps. It goes on for up to 510 fs after the hardest collision while a halogen, or a projectile heavier than He, is driven in and most of the energy is potential, since it may then rebound. If a bond has changed, an atom other than H is over 2 Å from its place, or the slab has gained or lost an atom, it's then relaxed with its back held, which is a sudden quench. But this flight was stopped early, at 79 fs, and wasn't relaxed, so its greatest and closest values are those up to then. Any fall to another spin state that VASP made by itself, between trials, counts in the total's error.", "surface": "The slab was cut from the bulk crystal, with 5 atomic layers. The lowest 2 are held at the bulk's places. For this impact it was repeated sideways, to 2.33 times the area. The cell is Ru₁₄₀, over 176 Å², and 8.4 Å thick. Here only 28 atoms count as its back, and the rest are free.", "known_errors": "This is one trajectory, and no yield or mean. The first collision changes smoothly with the aim and the energy, but what leaves and what damage stays can change wholly with a shift of a few tenths of an Å, as a real surface's vibrations would bring. The surface is undamaged, where one under a plasma is soon disordered. The electrons stay in their ground state, so an ion's neutralisation energy and any heating of the electrons are left out. Along the part of its path that lies no more than 1 Å outside the slab, Lindhard and Scharff's formula puts the projectile's loss to them at 1.8 eV (7% of its energy), which is only a rough guide for so slow an atom. The usual cells' sizes and frictions were tested with the learned potential NEP89 and a ZBL repulsion, on 780 impacts of Ar at 25 to 75 eV on 13 surfaces, against cells of about 800 to 1,500 atoms, which for the amorphous ones were wider but no deeper. The projectile's fate was the same in 97%, and the energy that it kept differed by a mean 0.4% of the impact's. Where either cell lost an atom off its top, both lost as many in about 70%. The counts of broken bonds differed by 28% of their mean. This sort of impact hasn't been checked against measurements.", "doubts": ["Some of these results are doubtful; see the notes after them."], "depths": "Depths count down from the host's top, which is the highest atom of its own elements in the slab at rest, outside any loose molecule, and are negative above that. Bonds are judged by distance.", "first_atoms_near_the_line_of_flight_in_r²SCAN": [{"atom": "Ru", "depth_Å": 0.0, "off_the_line_by_Å": 0.77, "bonded_to": "9 Ru", "its_shortest_bond_Å": 2.57, "Bader_charge_e": -0.06}, {"atom": "Ru", "depth_Å": 2.05, "off_the_line_by_Å": 1.3, "bonded_to": "12 Ru", "its_shortest_bond_Å": 2.57, "Bader_charge_e": 0.07}, {"atom": "Ru", "depth_Å": 2.05, "off_the_line_by_Å": 1.39, "bonded_to": "12 Ru", "its_shortest_bond_Å": 2.57, "Bader_charge_e": 0.07}, {"atom": "Ru", "depth_Å": 4.2, "off_the_line_by_Å": 0.77, "bonded_to": "12 Ru", "its_shortest_bond_Å": 2.65, "Bader_charge_e": -0.01}], "the_hardest_collision": {"about": "The step with the greatest force on the projectile, before anything had left. Its potential energy counts from the slab at rest and the projectile far away, and is a single point in each method on r²SCAN's structures. ", "fs": 12.9, "depth_Å": -0.83, "nearest_atom": "Ru", "distance_Å": 1.2, "r²SCAN_force_eV_per_Å": 88.5, "the_projectile's_kinetic_energy_eV": 11.1, "potential_energy_eV": {"r²SCAN": 12.62, "r²SCAN+rVV10": 12.49, "PBEsol": 11.83, "RPBE": 13.42}, "the_methods'_spread": "1.59 eV, which is 6% of the impact's energy"}, "starting_structure": {"about": "36 atoms at and beneath the first contact, relaxed in r²SCAN. All places are in Cartesian Å, with x and y from the aim, and z from the host's top. The line of flight crosses x = y = 0 at z = 2.00.", "cell": [[9.343, -10.788, 0.0], [14.014, 2.697, 0.0], [0.0, 0.0, 22.4]], "atoms": ["Ru -0.77 -0.04 0.00", "Ru 1.57 1.30 0.00", "Ru 1.57 -1.39 0.00", "Ru -0.77 2.65 0.00", "Ru -0.77 -2.74 0.00", "Ru -3.10 1.30 0.00", "Ru -3.10 -1.39 0.00", "Ru 3.90 -0.04 0.00", "Ru 1.57 4.00 0.00", "Ru 1.57 -4.09 0.00", "Ru 3.90 2.65 0.00", "Ru 3.90 -2.74 0.00", "Ru -3.10 4.00 0.00", "Ru -3.10 -4.09 0.00", "Ru -0.77 5.35 0.00", "Ru 0.01 1.30 -2.05", "Ru 0.01 -1.39 -2.05", "Ru -2.33 -0.04 -2.05", "Ru 2.35 -0.04 -2.05", "Ru -2.33 2.65 -2.05", "Ru 2.35 2.65 -2.05", "Ru -2.33 -2.74 -2.05", "Ru 2.35 -2.74 -2.05", "Ru 0.01 4.00 -2.05", "Ru 0.01 -4.09 -2.05", "Ru -4.66 1.30 -2.05", "Ru 4.68 1.30 -2.05", "Ru -4.66 -1.39 -2.05", "Ru 4.68 -1.39 -2.05", "Ru -0.77 -0.04 -4.20", "Ru 1.57 1.30 -4.20", "Ru 1.57 -1.39 -4.20", "Ru -0.77 2.65 -4.20", "Ru -0.77 -2.74 -4.20", "Ru -3.10 1.30 -4.20", "Ru -3.10 -1.39 -4.20"]}, "notes_on_the_results": {"doubts": ["The run reached its limit of computing time at 79 fs, while an atom was still fast or loose or might rebound, so more might yet have happened."]}, "run_times": ["a relaxation in VASP, with no result: 5,925 s on 32 vCPUs (AMD EPYC).", "r²SCAN relaxation in VASP (140 atoms): 9,055 s on 32 vCPUs (Intel Xeon).", "single points of a free atom or molecule in VASP, in several spin states (r²SCAN) (1 atoms): 85 s on 16 vCPUs (AMD EPYC).", "a leg of a r²SCAN trajectory in VASP, 7 runs (141 atoms): 12,356 to 28,828 s each on 32 vCPUs (AMD EPYC, Intel Xeon).", "a leg of a trajectory in VASP, with no result as it passed its time limit: 54,004 s on 32 vCPUs (AMD EPYC).", "a leg of a r²SCAN trajectory in VASP (141 atoms): 46,675 s on 60 vCPUs (AMD EPYC).", "single points in VASP (r²SCAN, r²SCAN+rVV10, PBEsol, RPBE), 2 runs (140 to 141 atoms): 2,616 to 3,000 s each on 32 vCPUs (AMD EPYC).", "single points of a free atom or molecule in VASP, in several spin states (r²SCAN, r²SCAN+rVV10, PBEsol, RPBE) (1 atoms): 234 s on 16 vCPUs (AMD EPYC).", "r²SCAN single point in VASP, with Bader's charges by critic2 (140 atoms): 2,023 s on 32 vCPUs (AMD EPYC)."]}